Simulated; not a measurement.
{"formula": "KGaI2", "space_group": "Cm", "property": "band gap", "method": {"name": "HSE06, without phonons or spin–orbit coupling, but for the values that name the coupling", "program": "dft", "known_error": "In our tests on 31 oxides and halides of Zn, Cd, Ga, In, Ge, Sn or Sb, HSE06's gap was nearly always narrower than the measured one, by 0.55 eV on average."}, "notes": ["The change that spin–orbit coupling makes to the gap is from HSE06 made self-consistent with it.", "Coordinates of k are in the reciprocal axes of the conventional cell."], "values": {"band_gap_eV": 2.52, "gap_type": "direct", "valence_top_at": "zone-boundary point k = (0.5, 0.5, 0.5)", "conduction_bottom_at": "zone-boundary point k = (0.5, 0.5, 0.5)", "least_direct_gap_eV": 2.52, "band_gap_with_spin_orbit_eV": 2.46, "least_direct_gap_with_spin_orbit_eV": 2.46}, "structure": {"cell": {"a": 6.786, "b": 6.767, "c": 6.822, "beta": 86.66}, "sites": [["K", "2a", 0, 0, 0], ["Ga", "2a", 0.5216, 0, 0.4959], ["I", "2a", 0.0532, 0, 0.4954], ["I", "2a", 0.5042, 0, 0.9453]], "relaxed_in": "r²SCAN+rVV10", "starting_structure": "a calculated one from the Alexandria database"}, "ground_state": {"method": "r²SCAN+rVV10", "program": "dft", "energy_above_hull_meV_per_atom": 109, "band_gap_eV": 2.16, "band_gap_with_spin_orbit_eV": 2.1, "magnetic_order": "none"}, "run_times": {"this_property": ["HSE06 single point with band energies, 2 runs (4 atoms): 10 s (30 k-points, bands at 1 k-point) and 16 s (75 k-points, bands at 4 k-points) on 16 vCPUs (Intel Xeon).", "HSE06+SOC single point with band energies (4 atoms, 30 k-points, bands at 1 k-point): 54 s on 16 vCPUs (Intel Xeon).", "Together these used 21 vCPU-minutes."]}}